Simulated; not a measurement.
{"molecule": "BMe2(NEt2)", "what": "How (diethylamino)dimethylborane ionises, takes up an electron and breaks into ions, in the gas", "formula": "C6H16BN", "ligands": {"Me": "methyl", "NEt2": "diethylamido"}, "about": "Each species is calculated as one molecule in vacuum, in its lowest form found. Molecules are chosen to fill series, and some have never been made.", "series": ["The ions of MMe2(NEt2), in the gas", "The ions of B(NEt2)X2, in the gas", "The ions of BMe2X, in the gas", "Ions by the loss of Me from MMe2(NEt2), in the gas", "Ions by the loss of X from B(NEt2)X2, in the gas", "Ions by the loss of Me from BMe2X, in the gas", "Ions by the loss of NEt2 from MMe2(NEt2), in the gas", "Ions by the loss of NEt2 from B(NEt2)X2, in the gas", "Ions by the loss of X from BMe2X, in the gas"], "method": {"program": "PySCF 2.15.1, with density fitting. Our own code converges most of its orbitals, by direct minimisation, moves the atoms, and does some of its sums in a faster order.", "structures": "Relaxed in ωB97X-D3(BJ) and def2-TZVP (def2-SVP on C and H past 12 atoms), with core potentials beyond Kr, and with diffuse s and p functions for an anion. Differences of its forces gave the harmonic vibrations. Hirshfeld's charges and spins rest on spherical, spin-restricted Hartree–Fock atoms in their ground configurations, with fractional fillings.", "search": "A neutral's shapes, conformers and spins were searched with the learned potential OrbMol-v2, and then with DFT. Each ion was relaxed in its likely spins, first in def2-SVP, from the neutral's structure, from forms that the potential proposed and, with up to 8 atoms, from stretched and bent ones. It's the lowest form that any start reached, even if its bonds changed. Other isomers weren't searched for, and may lie lower.", "energies": "Differences of single points on those structures, with all electrons and scalar relativity (X2C), in x2c-TZVPPall with diffuse s, p and d functions (on H, x2c-TZVPall with a diffuse s). Each electronic state is the lowest found in ωB97X-D3(BJ), and the other methods start from it. Open shells are unrestricted, and so is a singlet where that was found to lower it. The main method is ωB97M-V, whose VV10 term is added after convergence, and B2GP-PLYP is a double hybrid. Each species has the spin that is lowest in ωB97M-V, unless all three other functionals put another lower. PBE0, and r²SCAN more so, tend to spread a hole or an extra electron too widely, which makes such ions too stable. An anion counts only if it holds its electron, in ωB97M-V and at its own structure, since the energy of one that doesn't depends on the basis.", "CCSD(T)": "On BHandHLYP's determinant of the same state, in x2c-QZVPPall with diffuse s to f functions (on H, x2c-TZVPPall with diffuse s and p). The empty orbitals are cut to the natural ones with fillings over about 10⁻⁴, and MP2 adds the rest. The valence is correlated, with the outer core of groups 1 to 12 and the filled d shell of groups 13 and 14. It isn't extrapolated to a complete basis.", "shared_terms": "Every method's value includes the same spin–orbit shift, from two-component X2C with Boettger's screening, in a split-valence basis, with 30% exact and 70% non-collinear Slater exchange, whose spin part is scaled where a transition metal's spin would otherwise change. In tests that scaling itself lowered a state by up to 0.14 eV (2% of an ionisation energy), and which states had it isn't recorded. The shift can also miss much of a degenerate level's lowering, which matters most in small radicals of heavy metals. Adiabatic values and thresholds are for 0 K, with the same unscaled zero-point energies. Vertical ones have none. An affinity is positive where the anion lies below the neutral.", "neutrals_whose_search_was_refined_in_PBE0-D3(BJ)_in_dft": ["BMe2(NEt2)", "BMe(NEt2)", "CH3", "BMe2", "NEt2"]}, "checks_against_measurements": ["On 58 measured vertical ionisation energies of main-group molecules (all closed-shell, and mostly halides, hydrides and organics), ωB97M-V is off by a mean of 0.14 eV (1.3%), which passes the limit of 3% that was set beforehand, as do its trends. Its mean signed error is -0.7%, and its largest is 0.64 eV. Its differences between related molecules are 8% off, and 123 of the 123 that are clearly not zero have the right sign. The other methods' mean errors are PBE0-D3(BJ) 2.6% on 58, r²SCAN-D4 3.9% on 58, B2GP-PLYP-D3(BJ) 1.5% on 58, CCSD(T) 0.8% on 57.", "On 34 measured adiabatic ionisation energies of main-group molecules (mostly small hydrides, halides and alkyls, and none of Ga, In, Sn or Zn), ωB97M-V is off by a mean of 0.16 eV (1.6%), which passes the limit of 3% that was set beforehand, as do its trends. It had no case like this one, so this counts as unchecked.", "On 16 measured thresholds of dissociative ionisation (of halomethanes, three hydrides and three carbonyls), ωB97M-V is off by a mean of 0.25 eV (2.1%), which passes the limit of 3% that was set beforehand, as do its trends. It had no case like this one, so this counts as unchecked.", "Vertical affinities and the other thresholds have no check of their own."], "check_of_the_search": "120 of these molecules, of up to 25 atoms, were drawn at random and calculated again from other starts, with twice the search. Of 63 main-group ones, 59 kept their ionisation energies and adiabatic affinity within 0.05 eV (about 0.5% of an ionisation energy), and in 1 a value changed by over 0.2 eV or only one search found the ion. Of 57 with a transition metal, 54 kept their ionisation energies and adiabatic affinity within 0.05 eV (about 0.5% of an ionisation energy), and in none a value changed by over 0.2 eV or only one search found the ion.", "check_in_a_second_code": "Psi4 1.11 repeated ωB97M-V's single points for 56 small molecules drawn at random, from its own first guess and with no search for the electronic state. Of 99 adiabatic ionisation energies and affinities, 88 agree within 0.02 eV (about 0.2% of an ionisation energy, or 1% of an affinity), and 9 differ by over 0.1 eV. In 8 of those Psi4's total energies are the higher, as they would be if it stopped in a higher state. The median difference is 0.3 meV. ", "ionisation": {"vertical_ionisation_energy": {"eV": {"ωB97M-V": 8.72, "PBE0-D3(BJ)": 8.54, "r²SCAN-D4": 8.42, "B2GP-PLYP-D3(BJ)": 8.73, "CCSD(T)": 8.84}, "agreement": "They agree on its sign, and span 0.42 eV (5% of ωB97M-V's).", "of_which_eV": {"spin–orbit": 0.0}}, "adiabatic_ionisation_energy": {"eV": {"ωB97M-V": 8.23, "PBE0-D3(BJ)": 8.03, "r²SCAN-D4": 7.91, "B2GP-PLYP-D3(BJ)": 8.21, "CCSD(T)": 8.35}, "agreement": "They agree on its sign, and span 0.44 eV (5% of ωB97M-V's).", "of_which_eV": {"zero-point": -0.07, "spin–orbit": 0.0}}, "the_ion's_relaxation_from_the_neutral's_structure_in_ωB97M-V_eV": -0.42, "the_orbital_that_is_emptied_in_ωB97M-V": {"percent_on": {"N 2p": 62, "C 2p": 15, "B 2p": 10, "H 1s": 10}, "rms_radius_Å": 1.6, "without_that_electron_it_is_a": "doublet"}}, "attachment": {"notes": ["At the neutral's structure, BMe2(NEt2)⁻ isn't bound in these calculations, so no vertical affinity is given.", "No form of BMe2(NEt2)⁻ was found that holds its electron and lies less than 1 eV above BMe2(NEt2), in ωB97X-D3(BJ) and without zero-point energy."]}, "breaking": {"a_threshold_is": "The least energy that an electron has to bring, for two parts at rest in their lowest forms. An ion can appear later than that, since no barrier or rate of breaking is calculated, and attachment happens only at the molecule's resonances, which aren't calculated either. A negative threshold means that the step gives out energy. To break a bond into neutrals or an ion pair, an electron usually has to excite the molecule first, which can take several eV more than the energy given. Only the breaks that are listed were calculated, and another, such as one within a ligand or the loss of H2 or HX, may need less.", "breaks": [{"parts": [{"species": "BMe(NEt2)", "name": "(diethylamido)(methyl)boron", "spins": {"BMe(NEt2)": "doublet", "BMe(NEt2)⁺": "singlet", "BMe(NEt2)⁻": "singlet"}, "in_ωB97M-V_eV": {"adiabatic ionisation energy": 5.26, "adiabatic electron affinity": -0.05}}, {"species": "CH3", "name": "methyl radical", "spins": {"CH3": "doublet", "CH3⁺": "singlet", "CH3⁻": "singlet"}, "in_ωB97M-V_eV": {"adiabatic ionisation energy": 9.74, "adiabatic electron affinity": 0.05}}], "thresholds": [{"bond dissociation energy at 0 K": "BMe2(NEt2) → BMe(NEt2) + CH3", "eV": {"ωB97M-V": 4.46, "PBE0-D3(BJ)": 4.22, "r²SCAN-D4": 4.0, "B2GP-PLYP-D3(BJ)": 4.27, "CCSD(T)": 4.35}, "agreement": "They agree on its sign, and span 0.46 eV (10% of ωB97M-V's).", "of_which_eV": {"zero-point": -0.25, "spin–orbit": 0.0}}, {"dissociative ionisation": "e⁻ + BMe2(NEt2) → BMe(NEt2)⁺ + CH3 + 2 e⁻", "eV": {"ωB97M-V": 9.71, "PBE0-D3(BJ)": 9.68, "r²SCAN-D4": 9.5, "B2GP-PLYP-D3(BJ)": 9.63, "CCSD(T)": 9.8}, "agreement": "They agree on its sign, and span 0.30 eV (3% of ωB97M-V's).", "of_which_eV": {"zero-point": -0.24, "spin–orbit": 0.0}, "dissociation_energy_of_BMe2(NEt2)⁺_into_these_in_ωB97M-V_eV": 1.49}, {"dissociative ionisation": "e⁻ + BMe2(NEt2) → BMe(NEt2) + CH3⁺ + 2 e⁻", "eV": {"ωB97M-V": 14.19, "PBE0-D3(BJ)": 14.21, "r²SCAN-D4": 14.15, "B2GP-PLYP-D3(BJ)": 14.04, "CCSD(T)": 14.16}, "agreement": "They agree on its sign, and span 0.17 eV (1% of ωB97M-V's).", "of_which_eV": {"zero-point": -0.21, "spin–orbit": 0.0}, "dissociation_energy_of_BMe2(NEt2)⁺_into_these_in_ωB97M-V_eV": 5.97}, {"dissociative attachment": "e⁻ + BMe2(NEt2) → BMe(NEt2)⁻ + CH3", "eV": {"ωB97M-V": 4.51, "PBE0-D3(BJ)": 4.47, "r²SCAN-D4": 4.26, "B2GP-PLYP-D3(BJ)": 4.46, "CCSD(T)": 4.34}, "agreement": "They agree on its sign, and span 0.25 eV (6% of ωB97M-V's).", "of_which_eV": {"zero-point": -0.32, "spin–orbit": 0.0}}, {"dissociative attachment": "e⁻ + BMe2(NEt2) → BMe(NEt2) + CH3⁻", "eV": {"ωB97M-V": 4.4, "PBE0-D3(BJ)": 4.3, "r²SCAN-D4": 4.13, "B2GP-PLYP-D3(BJ)": 4.32, "CCSD(T)": 4.3}, "agreement": "They agree on its sign, and span 0.27 eV (6% of ωB97M-V's).", "of_which_eV": {"zero-point": -0.28, "spin–orbit": 0.0}}, {"ion pair": "e⁻ + BMe2(NEt2) → BMe(NEt2)⁺ + CH3⁻ + e⁻", "eV": {"ωB97M-V": 9.66, "PBE0-D3(BJ)": 9.75, "r²SCAN-D4": 9.63, "B2GP-PLYP-D3(BJ)": 9.68, "CCSD(T)": 9.75}, "agreement": "They agree on its sign, and span 0.12 eV (1% of ωB97M-V's).", "of_which_eV": {"zero-point": -0.27, "spin–orbit": 0.0}}]}, {"parts": [{"species": "BMe2", "name": "dimethylboron", "spins": {"BMe2": "doublet", "BMe2⁺": "singlet", "BMe2⁻": "singlet"}, "in_ωB97M-V_eV": {"adiabatic ionisation energy": 5.87, "adiabatic electron affinity": 0.06}}, {"species": "NEt2", "name": "diethylaminyl radical", "spins": {"NEt2": "doublet", "NEt2⁺": "singlet", "NEt2⁻": "singlet"}, "in_ωB97M-V_eV": {"adiabatic ionisation energy, to NEt2⁺ (rearranged)": 5.09, "adiabatic electron affinity": 0.66}, "notes": ["NEt2⁺ has 1 stretched or broken C–H bond (1.97 Å) and 1 new N–H contact at a bonding distance (1.02 Å).", "In the search's def2-SVP, the lowest form with the neutral's bonds is a triplet 3.6 eV higher, which may not be a minimum."]}], "thresholds": [{"bond dissociation energy at 0 K": "BMe2(NEt2) → BMe2 + NEt2", "eV": {"ωB97M-V": 5.31, "PBE0-D3(BJ)": 5.06, "r²SCAN-D4": 4.85, "B2GP-PLYP-D3(BJ)": 5.23, "CCSD(T)": 5.33}, "agreement": "They agree on its sign, and span 0.48 eV (9% of ωB97M-V's).", "of_which_eV": {"zero-point": -0.27, "spin–orbit": 0.0}}, {"dissociative ionisation": "e⁻ + BMe2(NEt2) → BMe2⁺ + NEt2 + 2 e⁻", "eV": {"ωB97M-V": 11.17, "PBE0-D3(BJ)": 11.13, "r²SCAN-D4": 10.96, "B2GP-PLYP-D3(BJ)": 11.22, "CCSD(T)": 11.4}, "agreement": "They agree on its sign, and span 0.44 eV (4% of ωB97M-V's).", "of_which_eV": {"zero-point": -0.27, "spin–orbit": 0.0}, "dissociation_energy_of_BMe2(NEt2)⁺_into_these_in_ωB97M-V_eV": 2.95}, {"dissociative ionisation": "e⁻ + BMe2(NEt2) → BMe2 + NEt2⁺ (rearranged) + 2 e⁻", "eV": {"ωB97M-V": 10.4, "PBE0-D3(BJ)": 10.23, "r²SCAN-D4": 10.11, "B2GP-PLYP-D3(BJ)": 10.29, "CCSD(T)": 10.45}, "agreement": "They agree on its sign, and span 0.34 eV (3% of ωB97M-V's).", "of_which_eV": {"zero-point": -0.15, "spin–orbit": 0.0}, "dissociation_energy_of_BMe2(NEt2)⁺_into_these_in_ωB97M-V_eV": 2.17}, {"dissociative attachment": "e⁻ + BMe2(NEt2) → BMe2⁻ + NEt2", "eV": {"ωB97M-V": 5.25, "PBE0-D3(BJ)": 5.17, "r²SCAN-D4": 5.0, "B2GP-PLYP-D3(BJ)": 5.27, "CCSD(T)": 5.17}, "agreement": "They agree on its sign, and span 0.27 eV (5% of ωB97M-V's).", "of_which_eV": {"zero-point": -0.32, "spin–orbit": 0.0}}, {"dissociative attachment": "e⁻ + BMe2(NEt2) → BMe2 + NEt2⁻", "eV": {"ωB97M-V": 4.65, "PBE0-D3(BJ)": 4.48, "r²SCAN-D4": 4.25, "B2GP-PLYP-D3(BJ)": 4.56, "CCSD(T)": 4.6}, "agreement": "They agree on its sign, and span 0.40 eV (9% of ωB97M-V's).", "of_which_eV": {"zero-point": -0.35, "spin–orbit": 0.0}}, {"ion pair": "e⁻ + BMe2(NEt2) → BMe2⁻ + NEt2⁺ (rearranged) + e⁻", "eV": {"ωB97M-V": 10.34, "PBE0-D3(BJ)": 10.34, "r²SCAN-D4": 10.26, "B2GP-PLYP-D3(BJ)": 10.34, "CCSD(T)": 10.29}, "agreement": "They agree on its sign, and span 0.08 eV (1% of ωB97M-V's).", "of_which_eV": {"zero-point": -0.19, "spin–orbit": 0.0}}]}], "notes": ["In ωB97M-V the lowest dissociative ionisation here is e⁻ + BMe2(NEt2) → BMe(NEt2)⁺ + CH3 + 2 e⁻, at 9.71 eV. It's the lowest in the other methods too.", "In ωB97M-V the lowest dissociative attachment here is e⁻ + BMe2(NEt2) → BMe(NEt2) + CH3⁻, at 4.40 eV. It's the lowest in the other methods too."]}, "structures": [{"species": "BMe2(NEt2)", "spin": "singlet", "in_ωB97X-D3(BJ)": {"parts": [{"part": "B", "count": 1, "Hirshfeld_charge_e": 0.16}, {"part": "Me", "count": 2, "distances_Å": {"B–C": 1.591}, "Hirshfeld_charge_e": -0.09}, {"part": "NEt2", "count": 1, "distances_Å": {"B–N": 1.407}, "Hirshfeld_charge_e": 0.01}], "angles_degrees": {"C–B–C": [118], "C–B–N": [121]}, "zero_point_energy_eV": 5.975, "atoms_Å": "B 0.000 0.000 0.000; C -0.393 0.867 1.275; H -1.148 0.320 1.869; H 0.474 1.004 1.941; H -0.812 1.862 1.061; C 1.174 -1.061 0.158; H 1.144 -1.915 -0.534; H 1.204 -1.461 1.185; H 2.145 -0.554 0.005; C -1.166 -1.851 -2.601; C -0.330 -0.583 -2.433; N -0.672 0.166 -1.225; C -1.779 1.105 -1.407; C -1.325 2.464 -1.933; H -0.987 -2.543 -1.764; H -2.242 -1.618 -2.620; H -0.915 -2.370 -3.541; H 0.738 -0.838 -2.411; H -0.467 0.074 -3.309; H -2.511 0.659 -2.102; H -2.308 1.229 -0.452; H -0.787 2.362 -2.889; H -0.643 2.946 -1.215; H -2.185 3.134 -2.098"}}, {"species": "BMe2(NEt2)⁺", "spin": "doublet", "⟨S²⟩_in_ωB97M-V": 0.75, "starts_relaxed": {"by the learned potential": 30, "by DFT": 3}, "in_ωB97X-D3(BJ)": {"parts": [{"part": "B", "count": 1, "Hirshfeld_charge_e": 0.26, "Hirshfeld_spin": 0.04}, {"part": "Me", "count": 2, "distances_Å": {"B–C": 1.557}, "Hirshfeld_charge_e": 0.05, "Hirshfeld_spin": 0.04}, {"part": "NEt2", "count": 1, "distances_Å": {"B–N": 1.507}, "Hirshfeld_charge_e": 0.66, "Hirshfeld_spin": 0.88}], "angles_degrees": {"C–B–C": [126], "C–B–N": [116, 118]}, "zero_point_energy_eV": 5.904, "atoms_Å": "B 0.000 0.000 0.000; C -1.221 -0.294 -0.921; H -1.994 0.486 -0.963; H -0.895 -0.559 -1.938; H -1.698 -1.208 -0.514; C 1.395 -0.683 -0.087; H 1.918 -0.797 0.873; H 2.028 -0.023 -0.712; H 1.347 -1.652 -0.604; C 0.914 0.948 3.295; C -0.319 0.545 2.473; N -0.215 1.009 1.098; C -0.439 2.410 0.795; C 0.391 2.886 -0.391; H 0.781 0.577 4.321; H 1.033 2.040 3.340; H 1.832 0.506 2.884; H -1.231 0.992 2.904; H -0.435 -0.549 2.461; H -0.254 3.003 1.703; H -1.523 2.494 0.575; H 0.150 3.937 -0.606; H 0.172 2.307 -1.302; H 1.467 2.819 -0.174"}}], "run_times": ["ωB97X-D3(BJ) relaxations of a neutral species, with its vibrations, and its single points in four functionals and with spin–orbit coupling, and its ions at that structure, its Hartree–Fock orbitals and its dipole in small fields, in PySCF, 2 runs (20 to 24 atoms): 789 to 859 s each on 8 vCPUs (AMD EPYC).", "CCSD(T) in a quadruple-zeta basis, in PySCF, 3 runs (24 atoms): 675 to 6,218 s each on 32 vCPUs (AMD EPYC).", "search over the ions' shapes, conformers and spins, with the learned potential OrbMol-v2, 5 runs (4 to 24 atoms): 24 to 168 s each on 4 vCPUs (AMD EPYC).", "ωB97X-D3(BJ) relaxations of a cation, with its vibrations, and its single points in four functionals and with spin–orbit coupling, in PySCF, 2 runs (20 to 24 atoms): 524 to 1,817 s each on 8 vCPUs (AMD EPYC).", "ωB97X-D3(BJ) relaxations of an anion, in PySCF (24 atoms): 284 s on 8 vCPUs (AMD EPYC).", "CCSD(T) in a quadruple-zeta basis, in PySCF, 5 runs (20 atoms): 456 to 3,947 s each on 16 vCPUs (AMD EPYC, Intel Xeon).", "ωB97X-D3(BJ) relaxations of an anion, with its vibrations, and its single points in four functionals and with spin–orbit coupling, in PySCF (20 atoms): 828 s on 8 vCPUs (AMD EPYC).", "ωB97X-D3(BJ) relaxations of a neutral species, with its vibrations, and its single points in four functionals and with spin–orbit coupling, and its ions at that structure, its Hartree–Fock orbitals and its dipole in small fields, in PySCF, 3 runs (4 to 15 atoms): 35 to 705 s each on 4 vCPUs (AMD EPYC).", "CCSD(T) in a quadruple-zeta basis, in PySCF, 6 runs (4 to 9 atoms): 9 to 128 s each on 4 vCPUs (AMD EPYC, Intel Xeon).", "ωB97X-D3(BJ) relaxations of a cation, with its vibrations, and its single points in four functionals and with spin–orbit coupling, in PySCF, 3 runs (4 to 15 atoms): 17 to 371 s each on 4 vCPUs (AMD EPYC).", "ωB97X-D3(BJ) relaxations of an anion, with its vibrations, and its single points in four functionals and with spin–orbit coupling, in PySCF, 3 runs (4 to 15 atoms): 29 to 432 s each on 4 vCPUs (AMD EPYC).", "CCSD(T) in a quadruple-zeta basis, in PySCF, 6 runs (15 atoms): 184 to 854 s each on 8 vCPUs (AMD EPYC, Intel Xeon)."]}